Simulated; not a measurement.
{"formula": "Ca3Al2Ge3", "space_group": "Pnma", "property": "plasma frequency and Fermi velocity", "method": {"name": "r²SCAN", "program": "The DFT code and BoltzTraP2 26.3.1", "known_error": "In our tests on 28 metals, its plasma frequencies missed the measured ones by 13% in the median and were mostly too high, most of all in the magnets Fe and FeSn, at 1.7 and 2.6 times the measured."}, "notes": ["BoltzTraP2 interpolated the bands from 2520 irreducible k-points. The sums over the Fermi surface are at 300 K, without spin–orbit coupling. The plasma frequency is Drude's, unscreened. All electrons are taken to have one mean free path λ, which isn't calculated. Correlations that make electrons heavier are left out."], "caution": "Some of these results are doubtful; see the notes after them.", "values": {"plasma_frequency_eV": 0.64, "rms_fermi_velocity_1e5_m_per_s": 3.14, "resistivity_times_mean_free_path_1e-16_ohm_m2": 399, "lowest_plasma_frequency_eV": 0.41, "highest_plasma_frequency_eV": 0.8, "resistivity_times_mean_free_path_along_best_axis_1e-16_ohm_m2": 277, "resistivity_times_mean_free_path_along_worst_axis_1e-16_ohm_m2": 819}, "structure": {"cell": {"a": 11.393, "b": 4.331, "c": 14.775}, "sites": [["Ca", "4c", 0.1055, 0.25, 0.0618], ["Ca", "4c", 0.1231, 0.25, 0.7967], ["Ca", "4c", 0.3947, 0.25, 0.9336], ["Al", "4c", 0.1381, 0.25, 0.2902], ["Al", "4c", 0.1846, 0.25, 0.589], ["Ge", "4c", 0.2988, 0.25, 0.4337], ["Ge", "4c", 0.3602, 0.25, 0.7003], ["Ge", "4c", 0.4287, 0.25, 0.1366]], "relaxed_in": "r²SCAN", "starting_structure": "a calculated one from the Materials Project"}, "ground_state": {"method": "r²SCAN", "program": "dft", "energy_above_hull_meV_per_atom": 0, "magnetic_order": "none"}, "notes_on_the_results": {"notes": ["The plasma frequency is 0.80 eV along b, 0.66 along c and 0.41 along a, with a root mean square of 0.64. On their own k-mesh, these sums have 0.037 states per eV and atom at the Fermi level.", "The resistivity times λ is 277 × 10⁻¹⁶ Ω m² along b, 371 along c and 819 along a, with a harmonic mean of 399.", "In this method it has few carriers, whose number rests on a slight overlap of the bands, so these figures are only rough.", "The remaining notes are on the crystal's structure and ground state.", "The ground state's bands, in r²SCAN, touch or overlap only slightly, and that functional can close a real gap."]}, "run_times": {"this_property": ["r²SCAN single point with band energies, 13 runs (32 atoms, 72 k-points): from 26 s (bands at 28 k-points) to 5.0 min (bands at 930 k-points) on 16 vCPUs (AMD EPYC), summing to 35 min.", "BoltzTraP2, band interpolation and Boltzmann transport, 6 runs (32 atoms): from 2 s (8 bands, 28 irreducible k-points) to 30 s (10 bands, 2,520 irreducible k-points) on 4 vCPUs, summing to 47 s.", "Together these used 9.5 vCPU-hours."]}}